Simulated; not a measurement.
{"formula": "Ca3Ag4Al2", "space_group": "C2/m", "property": "plasma frequency and Fermi velocity", "method": {"name": "r²SCAN", "program": "The DFT code and BoltzTraP2 26.3.1", "known_error": "In our tests on 28 metals, its plasma frequencies missed the measured ones by 13% in the median and were mostly too high, most of all in the magnets Fe and FeSn, at 1.7 and 2.6 times the measured."}, "notes": ["BoltzTraP2 interpolated the bands from 5730 irreducible k-points. The sums over the Fermi surface are at 300 K, without spin–orbit coupling. The plasma frequency is Drude's, unscreened. All electrons are taken to have one mean free path λ, which isn't calculated. Correlations that make electrons heavier are left out."], "structure": {"cell": {"a": 11.051, "b": 4.636, "c": 8.803, "beta": 113.3}, "sites": [["Ca", "2a", 0, 0, 0], ["Ca", "4i", 0.3628, 0, 0.3077], ["Ag", "4i", 0.0919, 0, 0.4161], ["Ag", "4i", 0.2744, 0, 0.9235], ["Al", "4i", 0.3369, 0, 0.664]], "relaxed_in": "r²SCAN", "starting_structure": "a calculated one from the Alexandria database"}, "values": {"plasma_frequency_eV": 3.72, "rms_fermi_velocity_1e5_m_per_s": 4.86, "resistivity_times_mean_free_path_1e-16_ohm_m2": 19.6, "lowest_plasma_frequency_eV": 2.97, "highest_plasma_frequency_eV": 4.43, "resistivity_times_mean_free_path_along_best_axis_1e-16_ohm_m2": 13.8, "resistivity_times_mean_free_path_along_worst_axis_1e-16_ohm_m2": 29.0}, "ground_state": {"method": "r²SCAN", "program": "dft", "energy_above_hull_meV_per_atom": 37, "magnetic_order": "none"}, "notes_on_the_results": {"notes": ["The plasma frequency is 4.43 eV along b, 3.63 at 7° from c and 2.97 at 7° from the normal to the bc plane, with a root mean square of 3.72. On their own k-mesh, these sums have 0.52 states per eV and atom at the Fermi level.", "The resistivity times λ is 13.8 × 10⁻¹⁶ Ω m² along b, 21.7 at 11° from c and 29.0 at 11° from the normal to the bc plane, with a harmonic mean of 19.6."]}, "run_times": {"this_property": ["r²SCAN single point with band energies, 14 runs (9 atoms, 240 k-points): from 10 s (bands at 116 k-points) to 27 s (bands at 1,146 k-points) on 16 vCPUs (AMD EPYC), summing to 5.0 min.", "BoltzTraP2, band interpolation and Boltzmann transport, 4 runs (9 atoms, 6 bands): from 5 s (116 irreducible k-points) to 20 s (2,017 irreducible k-points) on 4 vCPUs (AMD EPYC), summing to 39 s.", "BoltzTraP2, band interpolation and Boltzmann transport (9 atoms, 6 bands, 5,730 irreducible k-points): 1.8 min on 32 vCPUs (AMD EPYC).", "Together these used 2.3 vCPU-hours."]}}